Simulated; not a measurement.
{"material": "amorphous Hf oxynitride with 39% N", "nominal_atomic_percent": {"Hf": 37.4, "N": 24.41, "O": 38.18}, "how_its_cells_were_made": "The learned potential PET-MAD-S 1.6 cooled 6 melts of about 98 atoms (starting temperature 4300 to 4500 K) at 94 to 300 K/ps, with its pressure corrected to DFT's, to 45% of their starting temperature, and then to 300 K in a few ps. VASP, in r²SCAN+rVV10 without spin, then relaxed each glass's atoms and volume at 0 K. Springs kept the hot anions from pairing. So fast a quench leaves more disorder than a real glass has, and the composition may really crystallise or unmix.", "cell": "Number 3 of 6. One cell's values scatter about the glass's.", "atoms_in_the_cell": {"Hf": 37, "N": 24, "O": 38}, "structure": {"method": "A learned potential's quench, last relaxed in r²SCAN+rVV10 by our DFT code.", "cubic_cell_side_angstrom": 10.771, "positions_angstrom": {"Hf": [[10.6, 4.39, 2.59], [8.96, 2.03, 10.52], [7.46, 2.67, 3.03], [2.0, 9.34, 1.63], [9.32, 7.72, 7.11], [6.06, 8.56, 7.83], [4.91, 8.06, 1.98], [2.11, 6.58, 3.1], [9.46, 0.61, 5.25], [4.49, 3.23, 5.84], [0.69, 2.9, 8.63], [1.67, 2.04, 4.52], [2.83, 1.68, 1.47], [5.1, 0.03, 0.14], [3.79, 2.52, 9.13], [10.64, 6.94, 0.69], [4.68, 4.36, 2.87], [7.6, 7.12, 10.21], [3.99, 0.07, 7.09], [6.28, 3.58, 0.04], [1.29, 5.47, 6.11], [8.05, 9.99, 2.07], [3.25, 8.3, 9.41], [4.48, 5.7, 8.05], [6.92, 1.5, 8.04], [7.09, 9.54, 4.97], [9.25, 9.85, 9.6], [9.04, 4.7, 8.76], [7.5, 6.02, 2.58], [1.14, 9.43, 6.54], [9.8, 8.06, 3.88], [4.24, 7.85, 5.3], [2.95, 5.04, 0.35], [7.3, 5.64, 5.56], [1.46, 0.13, 9.65], [3.75, 10.55, 3.89], [10.67, 1.04, 2.29]], "N": [[1.92, 0.49, 3.31], [10.44, 1.07, 9.28], [6.54, 4.27, 1.98], [9.25, 9.28, 5.66], [9.4, 6.0, 1.93], [1.2, 5.45, 1.32], [0.69, 5.27, 4.2], [3.03, 9.5, 5.68], [3.24, 0.94, 10.31], [3.85, 6.09, 1.99], [10.76, 4.35, 7.38], [4.94, 2.0, 7.43], [3.18, 8.48, 3.17], [1.18, 0.35, 0.89], [7.78, 3.02, 9.07], [7.95, 8.28, 3.22], [0.63, 7.98, 2.37], [3.84, 8.88, 0.49], [7.99, 8.52, 8.57], [4.36, 0.48, 2.05], [7.7, 0.5, 3.78], [5.86, 10.23, 6.51], [4.15, 7.6, 7.37], [4.02, 3.41, 1.19]], "O": [[2.94, 6.4, 5.02], [4.86, 9.82, 8.96], [0.68, 0.51, 5.92], [5.69, 4.81, 6.61], [5.58, 1.79, 9.9], [3.51, 1.31, 5.37], [10.38, 2.13, 4.23], [5.8, 7.0, 9.23], [5.79, 3.03, 4.29], [2.38, 9.74, 8.15], [1.25, 2.78, 2.45], [7.72, 0.34, 9.5], [3.17, 3.58, 4.27], [9.31, 0.26, 0.84], [7.57, 5.14, 10.31], [6.58, 7.68, 5.99], [9.4, 2.73, 1.87], [8.17, 4.41, 4.07], [10.19, 3.62, 10.1], [5.41, 9.1, 3.9], [1.35, 8.74, 10.39], [3.09, 4.45, 7.02], [6.5, 6.98, 1.15], [9.04, 6.69, 5.24], [9.67, 6.51, 9.6], [8.12, 5.93, 7.44], [10.54, 9.2, 8.14], [8.28, 1.37, 6.59], [0.63, 7.39, 6.46], [4.77, 4.36, 9.59], [2.22, 1.61, 8.03], [6.37, 9.56, 1.12], [7.16, 1.92, 1.08], [2.98, 6.33, 9.51], [8.96, 8.52, 0.39], [5.92, 6.1, 4.03], [10.06, 10.16, 3.29], [2.13, 3.61, 9.82]]}}, "density": {"method": "The volume that VASP's r²SCAN+rVV10 gave after the learned potential's quench.", "known_error": "It was 4% from the measured density (root mean square) in 45 oxide glasses and dense films.", "g_per_cm3": 10.0}, "thermal_conductivity": {"method": "Calculated by the harmonic theory of Allen and Feldman, in r²SCAN+rVV10 without spin, by our plane-wave PAW DFT code. That relaxed the cell's atoms again at its volume, to 0.003 eV/Å, and found its force constants by perturbation theory, at 500 eV and Γ. They were interpolated to 4×4×4 wavevectors, with the long-ranged forces of the Born charges. A mode's diffusivity sums its couplings to the others by the heat flux, and we gave that sum's delta function a Gaussian's standard deviation of 1.1 meV, which is four spacings of the lower half of the modes. The modes have Bose–Einstein statistics, and the structure is frozen at every temperature. Anharmonicity, the long free paths of sound waves, any electrons' heat and a film's interfaces are left out.", "known_error": "It usually reads low, and it failed its check on films. For about 55 bulk oxide glasses at room temperature, it gave a median 0.8 of the measured value, and 0.65 to 1.1 for eight in ten. About a quarter of those were measured as diffusivities, which we multiplied by our own heat capacities. For 19 oxide and nitride films the median was 0.8 too, but that range was 0.5 to 1.6, and it predicted the changes between one laboratory's films no better than assuming none. In–Zn and In–Ga–Zn oxides read 0.45 to 0.75, and no oxide of Hf or Zr could be checked. Other temperatures are nearly unchecked, and the cold values can be much lower still, as Si₃N₄'s was at 100 K.", "at_300_k_w_per_m_k": 0.812, "along_x_y_and_z_at_300_k_w_per_m_k": [0.832, 0.785, 0.819], "by_temperature_w_per_m_k": {"100 K": 0.398, "150 K": 0.544, "200 K": 0.66, "250 K": 0.748, "300 K": 0.812, "400 K": 0.894, "500 K": 0.94, "600 K": 0.967}}, "dielectric_response": {"method": "Perturbation theory in r²SCAN+rVV10 by our DFT code, on a shifted 2×2×2 mesh, with the ions' part from the harmonic modes at Γ. One soft mode can dominate that part in a cell.", "known_error": "These weren't themselves checked against measurements. In 356 oxide cells both constants were a median 2% above those of a method in VASP, whose static constant erred by about 25% against measured oxides. That one was 1.6 to 1.8 times too high for five of nine films with much La or Zr, and only 0.4 to 0.6 of the four highest measured constants, those of Nb₂O₅, SrTa₂O₆, LaLuO₃ and a bismuth borate.", "electronic_dielectric_constant": 5.68, "static_dielectric_constant": 23.0, "mean_born_charges_e": {"Hf": 4.87, "N": -3.24, "O": -2.69}}, "notes_on_the_results": {"remarks": ["3 of the 6 melts showed Bragg peaks at first, and ended amorphous only when cooled again, faster."]}, "run_times": ["r²SCAN+rVV10 relaxation, perturbation theory with a field and Allen–Feldman sums in our DFT code (99 atoms): 946 s on 16 vCPUs (AMD EPYC)."]}